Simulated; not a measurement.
{"formula": "MgZrZn2", "space_group": "P4/mmm", "property": "Bader charges", "method": {"name": "r²SCAN, with Bader's analysis of the density", "program": "our DFT code", "known_error": "In our tests on over 100 crystals, our DFT code's and VASP's mean charges of an element differed by 0.01 e in the median, and by about 0.3 e at most, in perchlorates, where our DFT code's match a calculation with all the electrons."}, "notes": ["A Bader charge is not an oxidation state: in a salt it's usually smaller, and in an alloy it also counts how the atoms share the space.", "Our own script averages the atoms' charges, and gives any maximum of the density on a bond between two like atoms of a non-metal or metalloid to those atoms.", "Electrons between the atoms, as in an electride, count as an atom's unless the density has a maximum there."], "caution": "The crystal's structure or ground state is in some doubt; see the notes after the results.", "values": {"mean_charges_e": {"Mg": 1.53, "Zr": 1.04, "Zn": -1.29}, "mean_basin_volumes_Å3": {"Mg": 6.3, "Zr": 16.9, "Zn": 23.8}}, "structure": {"cell": {"a": 3.127, "c": 7.242}, "sites": [["Mg", "1a", 0, 0, 0], ["Zr", "1b", 0, 0, 0.5], ["Zn", "2h", 0.5, 0.5, 0.2396]], "relaxed_in": "r²SCAN", "starting_structure": "a calculated one from the Alexandria database"}, "ground_state": {"method": "r²SCAN", "program": "our DFT code", "energy_above_hull_meV_per_atom": 62, "magnetic_order": "none"}, "notes_on_the_results": {"notes": ["The remaining notes are on the crystal's structure and ground state.", "Another structure of this formula, one from Alexandria in space group P4/mmm too but with its atoms arranged differently, lies 25 meV per atom below the crystal."]}, "run_times": {"this_property": ["Our DFT code, r²SCAN single point with Bader charges (4 atoms, 2,904 k-points): 15 s on 4 vCPUs (AMD EPYC)."]}}